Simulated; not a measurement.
{"formula": "C3H9Li2NO7S", "space_group": "P-1", "property": "orbital make-up of the electronic states", "method": {"name": "r²SCAN+rVV10, with Löwdin's projections of the states", "program": "our DFT code", "known_error": "In our tests on 61 crystals, our DFT code and VASP agreed within 0.05 eV on a centre and 1 point on a share nine times in ten, but another choice of orbitals often changes a share by 10 to 60% of itself, and typically moves a centre by 0.1 eV, or by 0.3 for an early metal's d and 0.7 for a metal's p."}, "notes": ["Our DFT code projects the states on free atoms' orbitals, made orthogonal by Löwdin's method, and our own script averages over energy, so counts and shares are approximate.", "A shell's centre is the mean energy of the middle 80% of its filled states, over all its element's atoms, and its marks are the means around their 10% and 90% points. Its count includes its share of the bonds, so a formally empty shell has one too.", "What a shell has below the lowest energy that is counted, as in the 2s bands of N, O and F, is left out, so its count can be short.", "Energies are from the valence-band top, and states are counted down to −12 eV. A shell may have gaps between its marks, so its centre is a mean and needn't be a level. Weight in a distant band can pull a mark far out, and the centre too.", "The shares of the highest filled and the lowest empty state are means over any states that are degenerate with them. Those within 0.3 eV can differ, since a flatter band nearby can outweigh that state.", "The rest of the states lies in shells that aren't named, such as most elements' outer s, or in no orbital, as between the atoms. Most metals' empty p shells aren't projected on, so their neighbours' counts and shares take in part of that weight.", "The remaining notes are on the crystal's structure and ground state.", "The gap in r²SCAN+rVV10 is typically 20 to 30% too narrow, by our tests."], "caution": "The crystal's structure or ground state is in some doubt; see the notes after the results.", "structure": {"cell": {"a": 5.042, "b": 9.227, "c": 9.647, "alpha": 63.76, "beta": 82.8, "gamma": 86.25}, "sites": [["Li", "2i", 0.2289, 0.249, 0.1909], ["Li", "2i", 0.2389, 0.882, 0.9109], ["C", "2i", 0.258, 0.702, 0.4609], ["C", "2i", 0.2958, 0.8131, 0.6553], ["C", "2i", 0.4389, 0.733, 0.5585], ["O", "2i", 0.0518, 0.8487, 0.6428], ["O", "2i", 0.1362, 0.1697, 0.045], ["O", "2i", 0.221, 0.476, 0.1053], ["O", "2i", 0.1968, 0.3879, 0.7824], ["O", "2i", 0.2783, 0.1119, 0.8244], ["O", "2i", 0.4204, 0.7594, 0.0898], ["O", "2i", 0.4299, 0.8398, 0.7437], ["N", "2i", 0.1771, 0.8583, 0.3352], ["H", "2i", 0.0342, 0.8449, 0.2738], ["H", "2i", 0.0536, 0.5217, 0.1333], ["H", "2i", 0.0779, 0.6398, 0.5313], ["H", "2i", 0.0975, 0.9377, 0.3786], ["H", "2i", 0.3592, 0.631, 0.4046], ["H", "2i", 0.3422, 0.9098, 0.258], ["H", "2i", 0.352, 0.5524, 0.0976], ["H", "2i", 0.3919, 0.1916, 0.5142], ["H", "2i", 0.5227, 0.6187, 0.6388], ["S", "2i", 0.2963, 0.2302, 0.8896]], "relaxed_in": "r²SCAN+rVV10", "starting_structure": "a measured one from the Crystallography Open Database"}, "values": {"filled_shells": {"C 2p": {"electrons_per_atom": 2.6, "centre_eV": -4.63, "lower_mark_eV": -8.2, "upper_mark_eV": -2.1}, "O 2p": {"electrons_per_atom": 4.9, "centre_eV": -2.56, "lower_mark_eV": -6.4, "upper_mark_eV": -0.2}, "N 2p": {"electrons_per_atom": 4.0, "centre_eV": -6.93, "lower_mark_eV": -9.0, "upper_mark_eV": -3.7}, "H 1s": {"electrons_per_atom": 0.5, "centre_eV": -5.5, "lower_mark_eV": -9.2, "upper_mark_eV": -2.7}, "S 3p": {"electrons_per_atom": 1.2, "centre_eV": -5.75, "lower_mark_eV": -6.4, "upper_mark_eV": -3.8}}, "shares_within_0.3_eV_of_the_valence_band_top_percent": {"O 2p": 95, "C 2p": 2, "H 1s": 1, "N 2p": 1, "the rest": 2}, "shares_within_0.3_eV_of_the_conduction_band_bottom_percent": {"C 2p": 49, "O 2p": 31, "H 1s": 12, "the rest": 8}, "shares_of_the_highest_filled_state_percent": {"O 2p": 98, "C 2p": 1, "the rest": 1}, "shares_of_the_lowest_empty_state_percent": {"C 2p": 47, "O 2p": 29, "H 1s": 15, "the rest": 9}}, "ground_state": {"method": "r²SCAN+rVV10", "program": "our DFT code", "energy_above_hull_meV_per_atom": 60, "magnetic_order": "none"}, "notes_on_the_results": {"notes": ["The remaining notes are on the crystal's structure and ground state.", "The crystal's relaxation moved far from the starting structure.", "Its volume ends 5% smaller than in the measured structure from which it began. The calculation leaves out thermal and zero-point expansion."]}, "run_times": {"this_property": ["Our DFT code, r²SCAN+rVV10 single point with density of states (46 atoms, 45 k-points, 539-point k-mesh for the density of states): 85 s on 16 vCPUs (AMD EPYC)."]}}